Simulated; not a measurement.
{"formula": "La2Pd3PtP4", "space_group": "P-4m2", "property": "orbital make-up of the electronic states", "method": {"name": "r²SCAN, with Löwdin's projections of the states", "program": "our DFT code", "known_error": "In our tests on 61 crystals, our DFT code and VASP agreed within 0.05 eV on a centre and 1 point on a share nine times in ten, but another choice of orbitals often changes a share by 10 to 60% of itself, and typically moves a centre by 0.1 eV, or by 0.3 for an early metal's d and 0.7 for a metal's p."}, "notes": ["Our DFT code projects the states on free atoms' orbitals, made orthogonal by Löwdin's method, and our own script averages over energy, so counts and shares are approximate.", "A shell's centre is the mean energy of the middle 80% of its filled states, over all its element's atoms, and its marks are the means around their 10% and 90% points. Its count includes its share of the bonds, so a formally empty shell has one too.", "Energies are from the Fermi level, and states are counted down to −12 eV, or −17 for La 5d and P 3p. A shell may have gaps between its marks, so its centre is a mean and needn't be a level. Weight in a distant band can pull a mark far out, and the centre too.", "Densities of states are of both spins, and are converged to about 5%, except beside narrow peaks and in dips. Those at the Fermi level are averaged over about 0.1 eV, so beside a steep edge they take in its tail.", "The rest of the states lies in shells that aren't named, such as most elements' outer s, or in no orbital, as between the atoms. Most metals' empty p shells aren't projected on, so their neighbours' counts and shares take in part of that weight.", "The d shell of La is wide enough to take in part of the neighbours' states, so its weight in the filled states and at the Fermi level can be too high.", "The f shell of La is empty in the free atom, so its count is mixed in from other states, and its weight in the filled states and at the Fermi level depends much on the projection.", "These states are calculated without spin–orbit coupling, which would split Pt 5d."], "structure": {"cell": {"a": 4.353, "c": 9.516}, "sites": [["La", "2g", 0, 0.5, 0.2551], ["Pd", "1a", 0, 0, 0], ["Pd", "2g", 0, 0.5, 0.6137], ["Pt", "1b", 0.5, 0.5, 0], ["P", "1c", 0.5, 0.5, 0.5], ["P", "1d", 0, 0, 0.5], ["P", "2g", 0, 0.5, 0.8697]], "relaxed_in": "r²SCAN", "starting_structure": "a calculated one from the Alexandria database"}, "values": {"filled_shells": {"La 5d": {"electrons_per_atom": 2.2, "centre_eV": -3.18, "lower_mark_eV": null, "upper_mark_eV": -0.6}, "La 4f": {"electrons_per_atom": 0.2, "centre_eV": -2.23, "lower_mark_eV": -6.0, "upper_mark_eV": -0.3}, "Pd 4d": {"electrons_per_atom": 9.1, "centre_eV": -4.07, "lower_mark_eV": -6.1, "upper_mark_eV": -1.9}, "Pt 5d": {"electrons_per_atom": 8.9, "centre_eV": -3.77, "lower_mark_eV": -5.9, "upper_mark_eV": -1.3}, "P 3p": {"electrons_per_atom": 3.6, "centre_eV": -4.22, "lower_mark_eV": -6.6, "upper_mark_eV": -0.9}}, "states_at_the_fermi_level_per_eV_per_atom": 0.3, "mean_states_per_eV_per_atom_in_ranges_from_the_fermi_level": {"−1.5 to 0 eV": 0.52, "−0.3 to 0 eV": 0.33, "0 to 0.3 eV": 0.32, "0 to 1.5 eV": 0.35}, "shares_at_the_fermi_level_percent": {"P 3p": 36, "Pd 4d": 21, "La 5d": 18, "Pt 5d": 11, "La 4f": 5, "the rest": 8}, "states_at_the_fermi_level_per_eV_per_atom_of_its_element": {"La 5d": 0.26, "La 4f": 0.073, "Pd 4d": 0.21, "Pt 5d": 0.34, "P 3p": 0.27}}, "ground_state": {"method": "r²SCAN", "program": "our DFT code", "energy_above_hull_meV_per_atom": 101, "magnetic_order": "none"}, "notes_on_the_results": {"notes": ["Part of La 5d lies far down, among the s bands, which pull its lower mark down to −9.3 eV, so that isn't given as a value.", "Within 1.5 eV of the Fermi level the density of states, per eV and atom and averaged over about 0.1 eV, is highest (0.70) at −0.70 eV. Within 1.5 eV of the Fermi level it is lowest (0.26) at +1.05 eV."]}, "run_times": {"this_property": ["Our DFT code, r²SCAN single point with density of states (10 atoms, 256 k-points, 1,575-point k-mesh for the density of states): 24 s on 16 vCPUs (AMD EPYC)."]}}